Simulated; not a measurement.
{"formula": "CaZn(CO3)2", "space_group": "R-3", "property": "lattice thermal conductivity", "of": {"temperature_K": 600}, "method": {"name": "the phonons' Boltzmann equation with three-phonon, four-phonon and isotope scattering, and wave-like tunnelling between branches, on forces from r²SCAN", "program": "The DFT code, phono3py 4.13 and FourPhonon 1.3, with our own scripts for the force constants", "known_error": "In our test of r²SCAN near 300 K on 7 crystals with such strongly damped phonons, it was typically a factor of 1.4 from the measured value, and mostly too low."}, "notes": ["The crystal is taken as perfectly ordered, and any mixing of its elements on one kind of site, as in a solid solution, would usually lower the conductivity, and greatly if their masses differ widely.", "The conductivity is a mean over directions, for the perfect lattice as it is at 0 K, whether or not that survives to this temperature.", "The force constants were fitted to the forces in 142 randomly displaced supercells, with Born charges found by perturbation theory with r²SCAN.", "The strongest bonds set the cubic forces' share, which says little of a loosely held atom.", "The carriers' medians are weighted by the heat that each mode carries, and that of the free path needn't be the product of the other two. These medians follow whichever modes still carry the heat, so more scattering can raise them.", "Branches are counted from the lowest at each wavevector.", "The phonons' mesh has 1,089 wavevectors, and a listed mode's share of the heat is that of all its equivalent wavevectors together. The modes nearest Γ also stand for the longer waves that the mesh misses, so their shares, and those of the lowest frequencies, depend on the mesh. The four-phonon rates are sampled at random, so the lifetime and share of a mode that is scattered mostly that way can be far off.", "Tunnelling between branches is in the conductivity, and is left out of the shares of the heat and of the medians.", "The grains' walls are taken to scatter every phonon. The values by axis within one grain have the bulk crystal's tunnelling.", "Wavevectors q are in the reciprocal axes of the conventional cell.", "The remaining notes are on the crystal's structure and ground state.", "The gap in r²SCAN is typically 20 to 30% too narrow, by our tests."], "caution": "Some of these results are doubtful; see the notes after them.", "structure": {"cell": {"a": 4.812, "c": 16.017}, "sites": [["Ca", "3a", 0, 0, 0], ["Zn", "3b", 0, 0, 0.5], ["C", "6c", 0, 0, 0.2423], ["O", "18f", 0.0275, 0.2799, 0.2436]], "relaxed_in": "r²SCAN", "starting_structure": "a calculated one from the Materials Project"}, "values": {"conductivity_W_per_m_K": 2.4, "conductivity_by_axis_W_per_m_K": {"a": 2.5, "b": 2.5, "c": 2.1}, "isotopically_pure_conductivity_W_per_m_K": 2.4, "conductivity_in_100_nm_grains_W_per_m_K": 2.1, "conductivity_by_axis_within_one_100_nm_grain_W_per_m_K": {"a": 2.3, "b": 2.3, "c": 1.7}, "frequency_below_which_heat_is_carried_in_100_nm_grains_cm-1": {"50%": 85, "90%": 231}, "percent_of_heat_by_the_lowest_three_branches_in_100_nm_grains": 72, "lattice_thermal_diffusivity_mm2_per_s": 0.73, "isochoric_heat_capacity_MJ_per_m3_K": 3.21, "heat_carriers": {"median_free_path_nm": 6.4, "median_speed_km_per_s": 3.4, "median_lifetime_ps": 1.6, "percent_of_heat_capacity_that_carries_half_the_heat": 0.91}, "frequency_below_which_heat_is_carried_cm-1": {"50%": 78, "90%": 217}, "percent_of_heat_by_frequency_cm-1": {"0 to 50": 25, "50 to 100": 40, "100 to 150": 15, "150 to 200": 8, "200 to 250": 5, "250 to 300": 1, "300 to 350": 2, "over 350": 5}, "percent_of_heat_by_branch": {"1": 22, "2": 29, "3": 25, "4": 3, "5": 2, "6": 2, "7 to 30": 18}, "modes_that_carry_the_most_heat": [{"branch": 3, "at": "q = (1/11, 0, 0)", "equivalent_wavevectors": 6, "frequency_cm-1": 55, "speed_km_per_s": 7.4, "lifetime_ps": 4.2, "percent_of_heat": 5.0}, {"branch": 3, "at": "q = (0, 0, 1/3)", "equivalent_wavevectors": 2, "frequency_cm-1": 40, "speed_km_per_s": 5.7, "lifetime_ps": 18, "percent_of_heat": 4.6}, {"branch": 2, "at": "q = (1/11, 0, 0)", "equivalent_wavevectors": 6, "frequency_cm-1": 31, "speed_km_per_s": 4.5, "lifetime_ps": 10, "percent_of_heat": 4.5}, {"branch": 2, "at": "q = (1/11, 0, 1/3)", "equivalent_wavevectors": 6, "frequency_cm-1": 34, "speed_km_per_s": 3.5, "lifetime_ps": 15, "percent_of_heat": 3.6}, {"branch": 3, "at": "q = (0, 1/11, 1/3)", "equivalent_wavevectors": 6, "frequency_cm-1": 63, "speed_km_per_s": 6.2, "lifetime_ps": 3.9, "percent_of_heat": 2.9}, {"branch": 1, "at": "q = (0, 1/11, 1/3)", "equivalent_wavevectors": 6, "frequency_cm-1": 35, "speed_km_per_s": 3.7, "lifetime_ps": 8.3, "percent_of_heat": 2.1}, {"branch": 3, "at": "q = (1/11, 0, 1/3)", "equivalent_wavevectors": 6, "frequency_cm-1": 70, "speed_km_per_s": 6.8, "lifetime_ps": 2.1, "percent_of_heat": 1.8}, {"branch": 1, "at": "q = (1/11, 0, 1/3)", "equivalent_wavevectors": 6, "frequency_cm-1": 29, "speed_km_per_s": 3.4, "lifetime_ps": 8.1, "percent_of_heat": 1.8}], "heat_capacity_weighted_anharmonic_linewidth_percent_of_frequency": 6.0, "that_linewidth_without_four_phonon_scattering_percent": 4.0, "cubic_forces_at_classical_thermal_displacements_percent_of_harmonic": 19, "four_phonon_percent_of_heat_carrying_phonons_scattering": 22, "tunnelling_percent_of_conductivity": 27}, "ground_state": {"method": "r²SCAN", "program": "dft", "energy_above_hull_meV_per_atom": 1, "magnetic_order": "none"}, "notes_on_the_results": {"notes": ["The conductivity would be 32% higher without four-phonon scattering, and 1% higher in the relaxation-time approximation.", "Our own correction for the longest sound waves, which phono3py's mesh samples poorly, gives 10% of the conductivity.", "Tunnelling isn't calculated again for the mean values without four-phonon scattering, with one isotope of each element and in grains, but is held at 0.63 W/(m K).", "By the fitted force constants, the lowest optical mode at Γ is 134 cm⁻¹, with 67% of its kinetic energy on O, 17% on Zn and 12% on Ca; and the lowest mode of the waves that double the cell, at q = (0, 1/2, 1), is 67 cm⁻¹, moving the atoms mostly perpendicular to c, with 36% of its kinetic energy on Zn, 33% on O and 26% on Ca.", "At 600 K its phonons are strongly damped. Heat then also shifts their frequencies, which is left out, and can change the value by a third or more.", "A separate calculation of its harmonic spectrum, by frozen waves, found no imaginary mode at its own wavevectors."]}, "run_times": {"this_property": ["Drawing of randomly displaced supercells: 2 s on 4 vCPUs (AMD EPYC).", "r²SCAN single point, 140 runs: from 5 s (30 atoms, 6 k-points) to 26 s (50 atoms, 9 k-points) on 4 vCPUs (AMD EPYC), summing to 30 min.", "r²SCAN single point, 6 runs (50 atoms, 12 k-points): 7 to 15 s each on 16 vCPUs, summing to 60 s.", "r²SCAN DFPT permittivity and Born charges with their ground state (10 atoms, 98 k-points, further k-points of its own for the field's response): 5 s on 16 vCPUs (AMD EPYC).", "phono3py and FourPhonon, phonon Boltzmann transport with three-phonon scattering and randomly sampled four-phonon processes, after a fit of force constants to given forces (10 atoms, 1,089 three-phonon q-points): 3.8 min on 16 vCPUs (AMD EPYC).", "Together these used 3.3 vCPU-hours."]}}